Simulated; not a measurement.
{"formula": "BaIrO3", "space_group": "R-3m", "property": "plasma frequency and Fermi velocity", "method": {"name": "r²SCAN", "program": "The DFT code and BoltzTraP2 26.3.1", "known_error": "In our tests on 28 metals, its plasma frequencies missed the measured ones by 13% in the median and were mostly too high, most of all in the magnets Fe and FeSn, at 1.7 and 2.6 times the measured."}, "notes": ["BoltzTraP2 interpolated the bands from 494 irreducible k-points. The sums over the Fermi surface are at 300 K, without spin–orbit coupling. The plasma frequency is Drude's, unscreened. All electrons are taken to have one mean free path λ, which isn't calculated. Correlations that make electrons heavier are left out.", "These are the figures of the magnetic order that is given, and can change much with that order.", "The remaining notes are on the crystal's structure and ground state.", "Without a U, r²SCAN can turn an insulating oxide or halide with moments into a metal.", "r²SCAN can give a metal moments that are too large, or that the real one lacks, and can choose the wrong order."], "caution": "The crystal's structure or ground state is in some doubt; see the notes after the results.", "structure": {"cell": {"a": 5.782, "c": 21.794}, "sites": [["Ba", "3a", 0, 0, 0], ["Ba", "6c", 0, 0, 0.22], ["Ir", "3b", 0, 0, 0.5], ["Ir", "6c", 0, 0, 0.3846], ["O", "9e", 0.5, 0, 0], ["O", "18h", 0.1582, 0.8418, 0.5583]], "relaxed_in": "r²SCAN", "starting_structure": "a calculated one from the Alexandria database"}, "values": {"plasma_frequency_eV": 0.94, "rms_fermi_velocity_1e5_m_per_s": 1.01, "resistivity_times_mean_free_path_1e-16_ohm_m2": 64.8, "lowest_plasma_frequency_eV": 0.4, "highest_plasma_frequency_eV": 1.12, "resistivity_times_mean_free_path_along_best_axis_1e-16_ohm_m2": 45.9, "resistivity_times_mean_free_path_along_worst_axis_1e-16_ohm_m2": 377}, "ground_state": {"method": "r²SCAN", "program": "dft", "energy_above_hull_meV_per_atom": 17, "magnetic_order": "antiferromagnetic", "kind_of_order_is_decided_in_this_method": false}, "notes_on_the_results": {"notes": ["The plasma frequency is 1.12 eV in the ab plane and 0.40 along c, with a root mean square of 0.94. On their own k-mesh, these sums have 0.47 states per eV and atom at the Fermi level.", "The resistivity times λ is 45.9 × 10⁻¹⁶ Ω m² in the ab plane and 377 along c, with a harmonic mean of 64.8.", "The remaining notes are on the crystal's structure and ground state.", "The crystal lies 17 meV per atom above another structure of this formula, one from our own calculations in space group Pnma.", "Another structure of this formula, a measured one (COD 4124001) in space group C2/m, lies 6 meV per atom below the crystal.", "The magnetic order is undecided, since the lowest states are too close to rank with confidence.", "The Ir ions lie on a symmetry axis and, by a rough count from the net moment, may have their d level partly filled. Uniform strains that split it led to no clearly lower state, but no run started from a Jahn–Teller distortion that alternates from ion to ion. So r²SCAN could have missed a gap that needs such a distortion, or an order of the orbitals or charges.", "Spin–orbit coupling takes the ground state's largest spin moment from 0.26 to 0.06 μB."]}, "run_times": {"this_property": ["r²SCAN single point with band energies, 7 runs (30 atoms, 392 k-points, spin-polarised): from 52 s (bands at 32 k-points) to 3.0 min (bands at 494 k-points) on 16 vCPUs (AMD EPYC), summing to 14 min.", "BoltzTraP2, band interpolation and Boltzmann transport, 4 runs (30 atoms, 14 bands): from 4 s (32 irreducible k-points) to 5 s (494 irreducible k-points) on 4 vCPUs (AMD EPYC), summing to 17 s.", "Together these used 3.9 vCPU-hours."]}}